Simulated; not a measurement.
{"formula": "CoNi3", "space_group": "Pm-3m", "property": "Bader charges", "method": {"name": "r²SCAN, with Bader's analysis of the density", "program": "our DFT code", "known_error": "In our tests on over 100 crystals, our DFT code's and VASP's mean charges of an element differed by 0.01 e in the median, and by about 0.3 e at most, in perchlorates, where our DFT code's match a calculation with all the electrons."}, "notes": ["A Bader charge is not an oxidation state: in a salt it's usually smaller, and in an alloy it also counts how the atoms share the space.", "Our own script averages the atoms' charges, and gives any maximum of the density on a bond between two like atoms of a non-metal or metalloid to those atoms.", "Electrons between the atoms, as in an electride, count as an atom's unless the density has a maximum there.", "The remaining notes are on the crystal's structure and ground state.", "r²SCAN puts the magnetic metals Cr, Fe and Co too low in energy beside many of their compounds, so one that has been made can seem unstable, most of all where that element is among its competing phases.", "r²SCAN can give a metal moments that are too large, or that the real one lacks, and can choose the wrong order."], "values": {"mean_charges_e": {"Co": 0.22, "Ni": -0.07}, "mean_basin_volumes_Å3": {"Co": 10.4, "Ni": 10.7}}, "structure": {"cell": {"a": 3.492}, "sites": [["Co", "1a", 0, 0, 0], ["Ni", "3c", 0, 0.5, 0.5]], "relaxed_in": "r²SCAN", "starting_structure": "a calculated one from the Materials Project"}, "ground_state": {"method": "r²SCAN", "program": "our DFT code", "energy_above_hull_meV_per_atom": 29, "magnetic_order": "ferromagnetic"}, "notes_on_the_results": {"notes": ["The remaining notes are on the crystal's structure and ground state.", "Another structure of this formula, one built by analogy with a form of CoPt₃, in space group R-3m, lies 13 meV per atom below the crystal."]}, "run_times": {"this_property": ["Our DFT code, r²SCAN single point with Bader charges (4 atoms, 5,324 k-points, spin-polarised): 62 s on 4 vCPUs (Intel Xeon)."]}}